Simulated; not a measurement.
{"formula": "Ba3ThSe7", "space_group": "Imm2", "property": "an insulator's quasiparticle gap, as photoemission measures it", "method": {"name": "a repeat of G₀W₀, starting from the crystal as relaxed in r²SCAN+rVV10", "program": "Our DFT code for the ground state", "settings": {"start": "r²SCAN"}, "as_run": ["VASP couldn't repeat G₀W₀ from r²SCAN. VASP has no PAW file for GW of Th."], "the_first_calculation_in_general": "One step of many-body perturbation theory corrects a starting functional's band edges for screened exchange and correlation. Excitons, phonons and spin–orbit coupling, which usually lower absorption edges, are left out. Started from r²SCAN it averaged 0.1 eV above 24 simple solids' measured gaps, and started from HSE06 0.3, scattering by 0.2. From r²SCAN, shallow filled d levels left gaps too narrow, by 1.4 eV in CuCl and 0.5 in ZnO, probably partly because our basis is incomplete. Our DFT code calculates the quasiparticle levels. Our own scripts extrapolate them in plane waves and k-points, interpolate the corrections onto the crystal's denser bands, and for heavy atoms may estimate spin–orbit coupling from its effect in r²SCAN."}, "values": {}, "structure": {"cell": {"a": 5.825, "b": 12.484, "c": 9.534}, "sites": [["Ba", "2a", 0, 0, 0], ["Ba", "4d", 0, 0.2605, 0.2917], ["Th", "2b", 0, 0.5, 0.9072], ["Se", "2a", 0, 0, 0.3493], ["Se", "4c", 0.2955, 0, 0.699], ["Se", "4d", 0, 0.2664, 0.9479], ["Se", "4d", 0, 0.4046, 0.6113]], "relaxed_in": "r²SCAN+rVV10", "starting_structure": "a calculated one from the Materials Project"}, "notes_on_the_results": {"notes": ["VASP couldn't repeat G₀W₀ from r²SCAN. VASP has no PAW file for GW of Th."]}}